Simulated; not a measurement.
{"material": "amorphous ZrO₂ on monolayer MoTe₂", "family": "amorphous insulators on monolayer channels", "design": {"channel": "MoTe2", "host": "Zr", "guest": "Zr", "share": 0.4, "nitrogen": 0}, "what": "one periodic stack of amorphous ZrO₂ and monolayer MoTe₂, with two interfaces", "formula": "Mo12Zr45H8O94Te24", "method": "A stack is periodic, with one perfect trigonal prismatic sheet of 12 formula units between the two faces of a film of the insulator. The film was melted and quenched alone by the learned potential PET-MAD, with every mass set to 25 u, and four hydrogens on each face, which extra anions balance (two H₂O in an oxide). Restraints kept it within 21 Å, the anions apart, and each hydrogen on an anion near its face. That potential, with D3's dispersion, laid the sheet on the film and set the stack's height. Then r²SCAN+rVV10 relaxed its atoms for up to about eight steps at Γ, and r²SCAN at one other k-point lined up the sheet and the film's middle by the potentials at their atoms. The insulator's edges are medians over 6 cells of the glass alone, which PET-MAD quenched and r²SCAN relaxed. They are from PBE0 with 1/ε∞ of exact exchange, in one snapshot of PET-MAD's zero-point and 300 K vibrations. The sheet is cut from the 2H crystal, as r²SCAN+rVV10 relaxes that. Its edges are the free sheet's in HSE06, each moved as spin–orbit coupling moves r²SCAN's. The code is our DFT code, but for the crystal, the spin–orbit shifts and the glass's ε∞, which are VASP's.", "check_against_measurements": {"summary": "This method failed its check, against 20 barriers for holes by photoemission on MoS₂ and WS₂ of one or more layers. A change of insulator was 1.31 eV off (root mean square), where 0.5 was allowed and predicting no change gives 1.28. The values were 1.0 eV off, and the worst, one each of TiO₂ and ZnO, 2.5 eV. Three changes of channel on silica were 0.95 eV off, against 0.57. Six conduction edges by internal photoemission were from 0.4 eV too low to 1.4 eV too high. These figures are from before hydrogen was tethered to the anions in the melt. The channel's gap, which the barrier for electrons subtracts, is unchecked, as are the density, the permittivity and the bonds.", "properties": {}}, "caveats": ["The barriers rest on the dipoles of the film's faces, which the potential and the assumed amount of hydrogen set, and the standard errors leave that out. The potential feels no long-range field, and nothing keeps a film unpolarised. So a stack's barriers are for the film's middle, between faces whose own can differ by 2 eV. An insulator that is grown on a sheet may meet it quite differently, and its screening of the sheet's gap isn't included.", "A stack has a gap if r²SCAN gives it over 0.3 eV at its one k-point. The others are averaged in, and the mean is unsound if they are the majority.", "By our own rule, a cell is partly crystallised if its cations' strongest Bragg peak is over half a perfect crystal's. Glassy ones have 0.15 to 0.4 of it, and some lie between.", "The hybrid's gaps of these glasses can miss those of real films by about 2 eV either way. Silica's is 9.9 eV against a measured 8.9 (Afanas'ev and Stesmans, 2000).", "The quick quench leaves defects in some films, such as molecules of water, or silicon with under four anions."], "this_stack": {"electron_barrier_ev": 0.845, "hole_barrier_ev": 3.23, "r2scan_gap_at_one_k_point_ev": 1.52}, "mean_of_all_stacks": {"electron_barrier_ev": 1.382, "hole_barrier_ev": 2.693, "percent_with_a_gap": 100.0}, "partly_crystallised": false, "strongest_bragg_peak_of_the_cations": 0.291, "closest_pair_across_without_hydrogen": {"atoms": "Te–O", "angstrom": 3.22}, "hydrogens_on_no_anion": 0, "oxygens_with_two_or_more_hydrogens": 0, "quench_ps": 14.4, "structure_from_learned_potential": {"lattice_angstrom": [[12.271, 0.0, 0.0], [-6.135, 10.627, 0.0], [0.0, 0.0, 23.448]], "sites_fractional": [["Mo", 0.1255, 0.6349, 0.0654], ["Te", 0.7936, 0.3014, 0.9892], ["Te", 0.7907, 0.2978, 0.1423], ["Mo", 0.292, 0.9677, 0.0646], ["Te", 0.9585, 0.6342, 0.9892], ["Te", 0.96, 0.6355, 0.1423], ["Mo", 0.1258, 0.1353, 0.0667], ["Te", 0.7933, 0.803, 0.9903], ["Te", 0.7939, 0.8026, 0.1428], ["Mo", 0.2936, 0.4687, 0.0666], ["Te", 0.9601, 0.1353, 0.9898], ["Te", 0.9591, 0.1351, 0.1439], ["Mo", 0.4587, 0.8005, 0.0649], ["Te", 0.1268, 0.4676, 0.9897], ["Te", 0.126, 0.4696, 0.1429], ["Mo", 0.4572, 0.2983, 0.0675], ["Te", 0.1256, 0.9692, 0.989], ["Te", 0.1267, 0.9681, 0.1424], ["Mo", 0.6263, 0.635, 0.0667], ["Te", 0.2935, 0.3014, 0.9905], ["Te", 0.2919, 0.3015, 0.144], ["Mo", 0.7933, 0.9693, 0.0663], ["Te", 0.4601, 0.6333, 0.9891], ["Te", 0.4598, 0.6365, 0.143], ["Mo", 0.6247, 0.1336, 0.0649], ["Te", 0.2921, 0.8007, 0.9881], ["Te", 0.2919, 0.8019, 0.1415], ["Mo", 0.7937, 0.4673, 0.0663], ["Te", 0.459, 0.1353, 0.9886], ["Te", 0.4568, 0.1296, 0.1421], ["Mo", 0.9598, 0.8018, 0.0658], ["Te", 0.6235, 0.4633, 0.992], ["Te", 0.6271, 0.4672, 0.1426], ["Mo", 0.9597, 0.3012, 0.0663], ["Te", 0.6266, 0.9675, 0.9888], ["Te", 0.6236, 0.9661, 0.1411], ["O", 0.6483, 0.5625, 0.7471], ["Zr", 0.227, 0.8155, 0.3009], ["Zr", 0.946, 0.7568, 0.3991], ["O", 0.1627, 0.7705, 0.5226], ["O", 0.8584, 0.2597, 0.6262], ["O", 0.1028, 0.8481, 0.3522], ["O", 0.8399, 0.8356, 0.4515], ["O", 0.8966, 0.2687, 0.2983], ["Zr", 0.7716, 0.8628, 0.3623], ["Zr", 0.6958, 0.5596, 0.6517], ["O", 0.5919, 0.678, 0.4325], ["O", 0.0697, 0.9043, 0.46], ["Zr", 0.3089, 0.3285, 0.3988], ["O", 0.0644, 0.5401, 0.7118], ["O", 0.7625, 0.8157, 0.6826], ["O", 0.587, 0.2597, 0.4644], ["O", 0.8683, 0.0552, 0.7288], ["Zr", 0.4963, 0.0483, 0.7537], ["O", 0.6963, 0.9708, 0.6188], ["O", 0.2061, 0.3852, 0.4534], ["O", 0.9265, 0.1519, 0.4102], ["O", 0.993, 0.2838, 0.7134], ["O", 0.7038, 0.1387, 0.5337], ["O", 0.3134, 0.2742, 0.3029], ["Zr", 0.165, 0.0455, 0.3252], ["Zr", 0.6262, 0.7796, 0.62], ["O", 0.6662, 0.3444, 0.3591], ["O", 0.8163, 0.5169, 0.7813], ["Zr", 0.2514, 0.5809, 0.4056], ["Zr", 0.8452, 0.1026, 0.5759], ["O", 0.3459, 0.0151, 0.5941], ["Zr", 0.0661, 0.916, 0.7783], ["O", 0.0235, 0.2613, 0.5249], ["O", 0.8424, 0.4266, 0.5274], ["O", 0.5748, 0.2461, 0.2604], ["O", 0.1457, 0.1596, 0.3961], ["O", 0.5398, 0.9883, 0.4614], ["Zr", 0.4947, 0.5691, 0.7861], ["O", 0.0843, 0.4152, 0.3662], ["O", 0.3853, 0.9362, 0.3616], ["Zr", 0.2965, 0.65, 0.57], ["O", 0.6708, 0.9237, 0.4097], ["O", 0.3445, 0.6176, 0.7872], ["O", 0.0859, 0.6521, 0.2654], ["O", 0.8428, 0.4298, 0.2677], ["O", 0.5426, 0.746, 0.7212], ["O", 0.2416, 0.9792, 0.271], ["Zr", 0.9347, 0.8688, 0.6368], ["O", 0.6427, 0.0469, 0.2692], ["Zr", 0.5157, 0.7981, 0.4685], ["O", 0.0812, 0.5262, 0.4618], ["O", 0.2537, 0.7374, 0.6376], ["O", 0.3808, 0.3007, 0.5852], ["O", 0.047, 0.9806, 0.7033], ["O", 0.3768, 0.1708, 0.3685], ["O", 0.4989, 0.4295, 0.381], ["O", 0.5595, 0.5082, 0.2815], ["O", 0.7995, 0.4468, 0.6692], ["Zr", 0.2117, 0.3012, 0.5337], ["Zr", 0.7212, 0.8809, 0.7546], ["O", 0.6493, 0.4982, 0.4724], ["O", 0.3368, 0.4971, 0.3601], ["Zr", 0.433, 0.1977, 0.6485], ["O", 0.781, 0.7019, 0.3569], ["O", 0.6696, 0.4618, 0.5784], ["O", 0.1184, 0.8133, 0.7238], ["O", 0.61, 0.7579, 0.5313], ["O", 0.3082, 0.4807, 0.5658], ["Zr", 0.7603, 0.4287, 0.4353], ["O", 0.1486, 0.2934, 0.6305], ["O", 0.7618, 0.2656, 0.7708], ["O", 0.4318, 0.7366, 0.3869], ["O", 0.8819, 0.8708, 0.7929], ["O", 0.6347, 0.1151, 0.3723], ["Zr", 0.6727, 0.3564, 0.7437], ["Zr", 0.7427, 0.3328, 0.5963], ["O", 0.3544, 0.0515, 0.7042], ["O", 0.9687, 0.9527, 0.3683], ["Zr", 0.3367, 0.2645, 0.7759], ["O", 0.1355, 0.1013, 0.5194], ["O", 0.9827, 0.7347, 0.8065], ["O", 0.0919, 0.532, 0.5808], ["O", 0.553, 0.2208, 0.5758], ["O", 0.7812, 0.7354, 0.5834], ["O", 0.2343, 0.0554, 0.8154], ["O", 0.365, 0.04, 0.4854], ["O", 0.5436, 0.5742, 0.6336], ["Zr", 0.5228, 0.3446, 0.5198], ["O", 0.1503, 0.1975, 0.7738], ["Zr", 0.3646, 0.7048, 0.7041], ["Zr", 0.5178, 0.8926, 0.3273], ["O", 0.3796, 0.8699, 0.7243], ["O", 0.832, 0.3006, 0.4335], ["Zr", 0.4986, 0.0311, 0.5407], ["O", 0.6076, 0.775, 0.313], ["Zr", 0.7909, 0.169, 0.7132], ["Zr", 0.7141, 0.2368, 0.3006], ["Zr", 0.9682, 0.6221, 0.7309], ["Zr", 0.0625, 0.16, 0.6995], ["O", 0.4429, 0.717, 0.6247], ["O", 0.4286, 0.0054, 0.8341], ["Zr", 0.356, 0.4196, 0.6458], ["Zr", 0.2459, 0.8858, 0.6608], ["O", 0.3619, 0.314, 0.479], ["O", 0.5596, 0.3711, 0.677], ["O", 0.8845, 0.6915, 0.6784], ["Zr", 0.0079, 0.5154, 0.3215], ["Zr", 0.0716, 0.4224, 0.6547], ["O", 0.3845, 0.8094, 0.2734], ["Zr", 0.9703, 0.1611, 0.3229], ["O", 0.4375, 0.8484, 0.5446], ["Zr", 0.5262, 0.6045, 0.3549], ["O", 0.8174, 0.0073, 0.3061], ["O", 0.6138, 0.1814, 0.6831], ["Zr", 0.9997, 0.0308, 0.4553], ["O", 0.3818, 0.4375, 0.73], ["Zr", 0.0143, 0.3377, 0.448], ["O", 0.3358, 0.6511, 0.4839], ["O", 0.1769, 0.6641, 0.3625], ["O", 0.2981, 0.2298, 0.6857], ["O", 0.4257, 0.4125, 0.8315], ["Zr", 0.5103, 0.3259, 0.3137], ["Zr", 0.7893, 0.6737, 0.8081], ["O", 0.0801, 0.1159, 0.2779], ["Zr", 0.4661, 0.0938, 0.409], ["Zr", 0.0174, 0.5976, 0.5182], ["Zr", 0.1892, 0.9497, 0.5253], ["O", 0.6493, 0.7339, 0.8166], ["Zr", 0.7354, 0.1017, 0.4467], ["O", 0.6419, 0.0035, 0.7522], ["O", 0.0971, 0.884, 0.6043], ["O", 0.2583, 0.5232, 0.6686], ["Zr", 0.7212, 0.6847, 0.4971], ["O", 0.8371, 0.0301, 0.4989], ["O", 0.9084, 0.5554, 0.3785], ["O", 0.4974, 0.2316, 0.7751], ["O", 0.8903, 0.644, 0.4759], ["O", 0.9509, 0.0387, 0.6166], ["O", 0.7368, 0.6101, 0.8861], ["H", 0.2819, 0.3064, 0.2737], ["H", 0.7158, 0.0331, 0.2716], ["H", 0.8131, 0.4849, 0.2548], ["H", 0.601, 0.5484, 0.2465], ["H", 0.4022, 0.9232, 0.8492], ["H", 0.2625, 0.5474, 0.7959], ["H", 0.2974, 0.0328, 0.8277], ["H", 0.6777, 0.6321, 0.9015]]}, "structure_after_r2scan": {"lattice_angstrom": [[12.271, 0.0, 0.0], [-6.135, 10.627, 0.0], [0.0, 0.0, 23.448]], "sites_fractional": [["Mo", 0.0759, 0.6029, 0.0671], ["Te", 0.7448, 0.269, 0.9895], ["Te", 0.7438, 0.2671, 0.1421], ["Mo", 0.2452, 0.9381, 0.0657], ["Te", 0.9117, 0.6024, 0.9893], ["Te", 0.9103, 0.6035, 0.1439], ["Mo", 0.0751, 0.1025, 0.0669], ["Te", 0.744, 0.7715, 0.9908], ["Te", 0.7438, 0.7697, 0.1429], ["Mo", 0.2456, 0.4368, 0.0666], ["Te", 0.9109, 0.103, 0.9892], ["Te", 0.9099, 0.1026, 0.1444], ["Mo", 0.4097, 0.7665, 0.0654], ["Te", 0.0779, 0.4365, 0.9905], ["Te", 0.0778, 0.4363, 0.1436], ["Mo", 0.4077, 0.2647, 0.0669], ["Te", 0.0764, 0.9365, 0.9897], ["Te", 0.077, 0.9354, 0.143], ["Mo", 0.5752, 0.6028, 0.0662], ["Te", 0.2429, 0.2681, 0.9901], ["Te", 0.2431, 0.2688, 0.1435], ["Mo", 0.7449, 0.9384, 0.0665], ["Te", 0.41, 0.6008, 0.9884], ["Te", 0.4105, 0.603, 0.1438], ["Mo", 0.5751, 0.1019, 0.0657], ["Te", 0.2427, 0.7688, 0.9896], ["Te", 0.245, 0.7712, 0.142], ["Mo", 0.7466, 0.4366, 0.0663], ["Te", 0.4101, 0.1028, 0.9883], ["Te", 0.4101, 0.1004, 0.144], ["Mo", 0.9102, 0.7678, 0.0661], ["Te", 0.5746, 0.432, 0.9914], ["Te", 0.5771, 0.4348, 0.1415], ["Mo", 0.9114, 0.2677, 0.0666], ["Te", 0.5765, 0.9354, 0.9893], ["Te", 0.5747, 0.9338, 0.1418], ["O", 0.6624, 0.5667, 0.7471], ["Zr", 0.2432, 0.8304, 0.2998], ["Zr", 0.9641, 0.7669, 0.3998], ["O", 0.1737, 0.78, 0.5231], ["O", 0.8704, 0.2674, 0.6264], ["O", 0.1206, 0.8663, 0.3525], ["O", 0.8546, 0.8436, 0.4513], ["O", 0.8999, 0.2605, 0.2972], ["Zr", 0.7785, 0.8604, 0.3632], ["Zr", 0.708, 0.5684, 0.651], ["O", 0.614, 0.6935, 0.4279], ["O", 0.0828, 0.9147, 0.4604], ["Zr", 0.3181, 0.3351, 0.3994], ["O", 0.0782, 0.5497, 0.7111], ["O", 0.774, 0.8214, 0.6817], ["O", 0.5982, 0.2683, 0.4636], ["O", 0.8814, 0.0618, 0.7281], ["Zr", 0.5129, 0.0596, 0.7532], ["O", 0.7098, 0.979, 0.6177], ["O", 0.2131, 0.39, 0.4535], ["O", 0.9397, 0.1638, 0.4094], ["O", 0.0059, 0.2908, 0.7137], ["O", 0.7164, 0.1472, 0.5334], ["O", 0.3224, 0.2809, 0.3038], ["Zr", 0.1809, 0.0575, 0.3242], ["Zr", 0.6397, 0.7886, 0.6183], ["O", 0.6799, 0.3596, 0.359], ["O", 0.8328, 0.5251, 0.7804], ["Zr", 0.2596, 0.5912, 0.4064], ["Zr", 0.8603, 0.113, 0.5749], ["O", 0.3599, 0.022, 0.5944], ["Zr", 0.0788, 0.9251, 0.78], ["O", 0.0311, 0.2683, 0.5248], ["O", 0.8548, 0.4348, 0.529], ["O", 0.5829, 0.2523, 0.2625], ["O", 0.1603, 0.1638, 0.3975], ["O", 0.5526, 0.997, 0.4613], ["Zr", 0.5064, 0.5762, 0.787], ["O", 0.0926, 0.4324, 0.3671], ["O", 0.4032, 0.9447, 0.3605], ["Zr", 0.3112, 0.6583, 0.5703], ["O", 0.6809, 0.9323, 0.4082], ["O", 0.355, 0.6219, 0.7868], ["O", 0.0965, 0.6707, 0.2663], ["O", 0.855, 0.4375, 0.2727], ["O", 0.5548, 0.7516, 0.7229], ["O", 0.2614, 0.9944, 0.271], ["Zr", 0.9481, 0.8773, 0.6365], ["O", 0.6506, 0.0542, 0.2686], ["Zr", 0.529, 0.8065, 0.467], ["O", 0.0931, 0.5368, 0.4635], ["O", 0.2664, 0.7443, 0.6381], ["O", 0.3921, 0.307, 0.5855], ["O", 0.0573, 0.9863, 0.704], ["O", 0.392, 0.1819, 0.3691], ["O", 0.5069, 0.4399, 0.3816], ["O", 0.5623, 0.5172, 0.2816], ["O", 0.81, 0.4541, 0.6687], ["Zr", 0.2205, 0.309, 0.5345], ["Zr", 0.7348, 0.8871, 0.7547], ["O", 0.6591, 0.5056, 0.4715], ["O", 0.3379, 0.5003, 0.3606], ["Zr", 0.4449, 0.205, 0.6486], ["O", 0.8055, 0.712, 0.3554], ["O", 0.6811, 0.4711, 0.5776], ["O", 0.1321, 0.8235, 0.7242], ["O", 0.6198, 0.7615, 0.5296], ["O", 0.3229, 0.4892, 0.5654], ["Zr", 0.7719, 0.4381, 0.4345], ["O", 0.1612, 0.302, 0.6297], ["O", 0.7641, 0.2664, 0.77], ["O", 0.4433, 0.7399, 0.3861], ["O", 0.8936, 0.8764, 0.7925], ["O", 0.6494, 0.1294, 0.3733], ["Zr", 0.6856, 0.3673, 0.7428], ["Zr", 0.7531, 0.3395, 0.5964], ["O", 0.3669, 0.0598, 0.7045], ["O", 0.9764, 0.9671, 0.3681], ["Zr", 0.3476, 0.2711, 0.7773], ["O", 0.1461, 0.1104, 0.5197], ["O", 0.9958, 0.7432, 0.8068], ["O", 0.1066, 0.5401, 0.5813], ["O", 0.564, 0.229, 0.5748], ["O", 0.795, 0.7464, 0.5821], ["O", 0.2504, 0.0659, 0.8155], ["O", 0.3778, 0.0475, 0.4854], ["O", 0.5562, 0.5834, 0.6331], ["Zr", 0.5329, 0.3515, 0.519], ["O", 0.1598, 0.2007, 0.774], ["Zr", 0.378, 0.7129, 0.7046], ["Zr", 0.5315, 0.8969, 0.3236], ["O", 0.3977, 0.8812, 0.7222], ["O", 0.8423, 0.31, 0.4343], ["Zr", 0.5117, 0.0383, 0.5409], ["O", 0.6155, 0.7771, 0.3117], ["Zr", 0.8047, 0.1761, 0.7126], ["Zr", 0.7257, 0.2441, 0.3005], ["Zr", 0.9834, 0.6331, 0.7305], ["Zr", 0.076, 0.1669, 0.6993], ["O", 0.4574, 0.7275, 0.6253], ["O", 0.4497, 0.0213, 0.8331], ["Zr", 0.371, 0.4267, 0.646], ["Zr", 0.2605, 0.8942, 0.6615], ["O", 0.3722, 0.3232, 0.4797], ["O", 0.5708, 0.3799, 0.675], ["O", 0.8997, 0.6982, 0.6751], ["Zr", 0.0234, 0.534, 0.3217], ["Zr", 0.0859, 0.4305, 0.6549], ["O", 0.395, 0.8143, 0.2722], ["Zr", 0.9706, 0.1511, 0.3207], ["O", 0.4528, 0.8559, 0.5438], ["Zr", 0.5258, 0.6092, 0.354], ["O", 0.8175, 0.9994, 0.3043], ["O", 0.6239, 0.1899, 0.6808], ["Zr", 0.011, 0.0395, 0.4548], ["O", 0.3975, 0.4445, 0.7299], ["Zr", 0.0243, 0.3472, 0.4471], ["O", 0.3487, 0.6592, 0.4838], ["O", 0.192, 0.6807, 0.3631], ["O", 0.3084, 0.2363, 0.6859], ["O", 0.4348, 0.4189, 0.832], ["Zr", 0.5222, 0.3372, 0.3132], ["Zr", 0.801, 0.6767, 0.81], ["O", 0.0906, 0.12, 0.2766], ["Zr", 0.4781, 0.1007, 0.4086], ["Zr", 0.0288, 0.6059, 0.5205], ["Zr", 0.2023, 0.9601, 0.5257], ["O", 0.664, 0.7378, 0.8164], ["Zr", 0.7473, 0.1105, 0.4461], ["O", 0.6563, 0.011, 0.7502], ["O", 0.1122, 0.8965, 0.6049], ["O", 0.273, 0.5311, 0.6682], ["Zr", 0.7355, 0.692, 0.4962], ["O", 0.8475, 0.037, 0.4981], ["O", 0.925, 0.5701, 0.3805], ["O", 0.5087, 0.2432, 0.7724], ["O", 0.9012, 0.653, 0.4772], ["O", 0.9638, 0.0477, 0.6164], ["O", 0.7383, 0.5924, 0.8833], ["H", 0.2883, 0.3083, 0.2735], ["H", 0.7234, 0.0402, 0.2672], ["H", 0.8205, 0.4897, 0.2612], ["H", 0.5972, 0.5577, 0.2456], ["H", 0.445, 0.9628, 0.8618], ["H", 0.2727, 0.5537, 0.7971], ["H", 0.3134, 0.0454, 0.8297], ["H", 0.6728, 0.5995, 0.9027]]}, "definitions": "The barrier for holes is the channel's valence edge less the insulator's, and that for electrons is the insulator's conduction edge less the channel's. By our own rule, the glass's valence edge passes over one filled level for every 20 anions, which in oxides usually puts it 0.2 to 0.7 eV under the highest, and with nitrogen can put it further. Its conduction edge passes over up to as many empty levels that are spread over fewer than ten atoms.", "run_times": ["r²SCAN and HSE06 on the channel in our DFT code, 2 runs (3 to 12 atoms): 17 to 235 s each on 16 vCPUs (AMD EPYC, Intel Xeon).", "melt, quench and vibrations of the glass with PET-MAD, 6 runs (99 atoms): 888 to 1,535 s each on 4 vCPUs (AMD EPYC, Intel Xeon).", "r²SCAN relaxation of the glass in our DFT code, 6 runs (99 atoms): 70 to 394 s each on 16 vCPUs (AMD EPYC, Intel Xeon).", "levels of the glass in our DFT code, once with HSE06 and twice with dielectric-dependent PBE0, 6 runs (99 atoms): 195 to 486 s each on 16 vCPUs (AMD EPYC, Intel Xeon).", "melt and quench of the film with PET-MAD, 16 runs (147 atoms): 2,416 to 3,222 s each on 4 vCPUs (AMD EPYC).", "relaxation of the sheet on the film with PET-MAD and D3, 16 runs (183 atoms): 358 to 767 s each on 4 vCPUs (AMD EPYC).", "r²SCAN+rVV10 relaxation of the stack in our DFT code, 16 runs (183 atoms): 97 to 179 s each on 16 vCPUs (AMD EPYC)."]}